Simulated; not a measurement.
{"conductor": "TaAs (TaAs type)", "space_group": "I4_1md (109)", "shape": "a free-standing (100) film", "atoms_in_the_bare_cut's_repeat": "Ta20As20", "nominal_thickness_nm_at_r²SCAN's_lattice": 1.72, "series": ["The (100) films of TaAs (TaAs type)", "Conductors' bare films of about 1.8 nm in thickness"], "about": "The ballistic conductance counts the channels that are open along the current, with the atoms at rest. It's the most that this perfect periodic structure could pass, with ideal contacts, and isn't a resistivity: a real line conducts far less once it's longer than a mean free path, and roughness can scatter its surface's states most.", "method": "Plane-wave PAW DFT in VASP, in r²SCAN, PBEsol, RPBE and PBEsol+SOC, at 450 eV, with the datasets As and Ta_pv, about 15 Å of vacuum and no dipole correction. The structure is r²SCAN's, and in PBEsol and RPBE it's scaled evenly to that method's own bulk volume, without being relaxed again. PBEsol+SOC adds spin–orbit coupling to PBEsol's converged potential, without further self-consistency. The self-consistent run, which gives the work function, has a Gaussian smearing of 0.06 eV, and k-points that span 60 Å or more. In its fixed potential we took the bands and their slopes at 85 k-points in r²SCAN. Our own script then continued each level linearly across its cell of that mesh, found the chemical potential at 300 K, and averaged the number of open channels over the electrons' energies. The bulk's values are calculated likewise, along the same direction, with our tests' finer mesh and shorter step, which may still leave them a few per cent too high. The nominal thickness is that of a layer that holds the conductor's atoms at the bulk's mean volume for an atom. The excess energy is at 0 K, over as much of the bulk crystal as its atoms make. 1 fΩ m² is 10⁻¹⁵ Ω m², and one quantum is 77.5 µS.", "structure_found_by": "It's a flat cut through the crystal. It keeps r²SCAN's bulk lattice along its plane, in the shortest repeat. PBEsol relaxed all its atoms, both as cut and from a shaken start with no symmetry. The shaken one ended no lower, to within 11 meV, so r²SCAN then relaxed the other. Longer repeats and other packings weren't searched, so it needn't be the lowest form, and a real film might reconstruct or break up. r²SCAN's relaxation has 0.1 eV of smearing, and k-points that span 40 Å or more. With those it also tried a start with parallel moments and one with mixed signs. No moment of 0.1 μB stayed that lowers the cell by 3 meV, so the final runs start with no spin.", "tests": "Our sums gave free electrons' exact conductance within 1% in one, two and three dimensions, but they can miscount at a node or a small gap, usually upwards, unless the mesh there is very fine. Several metals' bulk conductances are within about 1% of those that a second code, our DFT code, gave by another method, and CoSi's and CuAl2's within 3%. A finer mesh moved most tested bulks' by at most about 1%. In seven films, of Cu, Ru, Mo, NiAl, MoP, CoSi and NbAs, a cutoff of 600 eV, 5 Å more vacuum, denser k-points or a finer mesh for the bands moved r²SCAN's conductance by at most 1.1%, its excess energy by 0.4% and its work function by 0.03 eV (0.7%). ", "lab_check": "The conductance hasn't been checked against measurements. The work functions missed our check, on 24 clean faces of ten elements, in films of 1.5 nm or more, against Derry, Kern and Worth's recommended values (as arXiv:1902.07811 quotes them). On average r²SCAN's were 0.28 eV (5.9%) off, PBEsol's 0.20 eV (4.2%) and RPBE's 0.41 eV (8.7%), mostly too low, where our mark was 5%. Their changes between faces were 38 to 43% off, against a mark of 35%, though about 89% had the right sign.", "doubts": ["Some of these results are doubtful; see the notes after them."], "results": {"r²SCAN": {"ballistic_conductance_along": {"[010]": {"in_quanta_of_2e2_over_h_per_nm_of_width": 2.51, "per_area_of_the_cross_section_per_fOhm_m2": 0.113, "the_bulk's_per_fOhm_m2": 0.0381, "over_the_bulk's": 2.97, "quanta_with_the_chemical_potential_shifted_by_eV": {"-0.2": 4.57, "-0.1": 4.08, "+0.1": 2.68, "+0.2": 4.11}, "conductivity_over_the_bulk's_if_all_states_had_one_lifetime": 1.7}, "[001]": {"in_quanta_of_2e2_over_h_per_nm_of_width": 1.26, "per_area_of_the_cross_section_per_fOhm_m2": 0.0568, "the_bulk's_per_fOhm_m2": 0.0186, "over_the_bulk's": 3.06, "quanta_with_the_chemical_potential_shifted_by_eV": {"-0.2": 3.03, "-0.1": 2.12, "+0.1": 1.92, "+0.2": 3.03}, "conductivity_over_the_bulk's_if_all_states_had_one_lifetime": 1.19}}, "density_of_states_at_the_chemical_potential_per_eV_and_atom_of_the_conductor": 0.219, "the_bulk's_density_of_states": 0.0314, "work_function_eV": 4.79, "excess_energy_eV_per_atom": 0.303, "excess_energy_per_nominal_surface_J_m2": 2.41}, "PBEsol": {"lengths_scaled_by": 0.994, "ballistic_conductance_along": {"[010]": {"in_quanta_of_2e2_over_h_per_nm_of_width": 3.04, "per_area_of_the_cross_section_per_fOhm_m2": 0.137, "the_bulk's_per_fOhm_m2": 0.0376, "over_the_bulk's": 3.66, "quanta_with_the_chemical_potential_shifted_by_eV": {"-0.2": 4.11, "-0.1": 4.55, "+0.1": 2.89, "+0.2": 4.42}, "conductivity_over_the_bulk's_if_all_states_had_one_lifetime": 1.91}, "[001]": {"in_quanta_of_2e2_over_h_per_nm_of_width": 1.65, "per_area_of_the_cross_section_per_fOhm_m2": 0.0746, "the_bulk's_per_fOhm_m2": 0.0192, "over_the_bulk's": 3.89, "quanta_with_the_chemical_potential_shifted_by_eV": {"-0.2": 2.71, "-0.1": 2.38, "+0.1": 2.21, "+0.2": 3.7}, "conductivity_over_the_bulk's_if_all_states_had_one_lifetime": 1.68}}, "density_of_states_at_the_chemical_potential_per_eV_and_atom_of_the_conductor": 0.279, "the_bulk's_density_of_states": 0.0321, "work_function_eV": 4.75, "excess_energy_eV_per_atom": 0.319, "excess_energy_per_nominal_surface_J_m2": 2.57}, "RPBE": {"lengths_scaled_by": 1.0099, "ballistic_conductance_along": {"[010]": {"in_quanta_of_2e2_over_h_per_nm_of_width": 2.74, "per_area_of_the_cross_section_per_fOhm_m2": 0.122, "the_bulk's_per_fOhm_m2": 0.0378, "over_the_bulk's": 3.23, "quanta_with_the_chemical_potential_shifted_by_eV": {"-0.2": 4.0, "-0.1": 4.38, "+0.1": 2.9, "+0.2": 4.41}, "conductivity_over_the_bulk's_if_all_states_had_one_lifetime": 1.8}, "[001]": {"in_quanta_of_2e2_over_h_per_nm_of_width": 1.45, "per_area_of_the_cross_section_per_fOhm_m2": 0.0644, "the_bulk's_per_fOhm_m2": 0.0192, "over_the_bulk's": 3.36, "quanta_with_the_chemical_potential_shifted_by_eV": {"-0.2": 2.61, "-0.1": 2.37, "+0.1": 2.14, "+0.2": 3.47}, "conductivity_over_the_bulk's_if_all_states_had_one_lifetime": 1.38}}, "density_of_states_at_the_chemical_potential_per_eV_and_atom_of_the_conductor": 0.267, "the_bulk's_density_of_states": 0.0355, "work_function_eV": 4.55, "excess_energy_eV_per_atom": 0.261, "excess_energy_per_nominal_surface_J_m2": 2.03}, "PBEsol+SOC": {"lengths_scaled_by": 0.994, "ballistic_conductance_along": {"[010]": {"in_quanta_of_2e2_over_h_per_nm_of_width": 2.68, "per_area_of_the_cross_section_per_fOhm_m2": 0.121, "the_bulk's_per_fOhm_m2": 0.0291, "over_the_bulk's": 4.18, "quanta_with_the_chemical_potential_shifted_by_eV": {"-0.2": 3.71, "-0.1": 3.56, "+0.1": 2.85, "+0.2": 3.33}, "conductivity_over_the_bulk's_if_all_states_had_one_lifetime": 2.39}, "[001]": {"in_quanta_of_2e2_over_h_per_nm_of_width": 1.76, "per_area_of_the_cross_section_per_fOhm_m2": 0.0796, "the_bulk's_per_fOhm_m2": 0.0182, "over_the_bulk's": 4.37, "quanta_with_the_chemical_potential_shifted_by_eV": {"-0.2": 1.77, "-0.1": 1.75, "+0.1": 2.27, "+0.2": 3.05}, "conductivity_over_the_bulk's_if_all_states_had_one_lifetime": 2.25}}, "density_of_states_at_the_chemical_potential_per_eV_and_atom_of_the_conductor": 0.312, "the_bulk's_density_of_states": 0.038}}, "agreement_on_the_conductance_per_area": {"[010]": {"range_across_methods_as_percent_of_their_mean": 20, "it_is": "above the bulk's in every method"}, "[001]": {"range_across_methods_as_percent_of_their_mean": 33, "it_is": "above the bulk's in every method"}}, "inside_the_film": {"about": "In r²SCAN. The shares of the conductance along [010] weigh each state by its projections on the atoms' spheres, which favour d orbitals.", "layers": 10, "spacings_of_the_top_layers_in_the_bulk_and_here_A": [[1.722, 1.686], [1.722, 1.765], [1.722, 1.711]], "percent_of_the_conductance_by_layer_from_the_top": [["Ta2As2", 13.7], ["Ta2As2", 10.4], ["Ta2As2", 10.9], ["Ta2As2", 7.1], ["Ta2As2", 8.0], ["Ta2As2", 8.0], ["Ta2As2", 7.1], ["Ta2As2", 10.9], ["Ta2As2", 10.4], ["Ta2As2", 13.7]]}, "structure_in_r²SCAN": {"repeat_A": [[3.4446, 0.0, 0.0], [0.0, 11.7187, 0.0]], "currents'_directions": {"[010]": [1.0, 0.0, 0.0], "[001]": [0.0, -1.0, 0.0]}, "atoms_A": [["As", 0.0, 9.782, 7.422], ["As", 1.722, 1.137, 7.356], ["Ta", 0.0, 3.104, 7.631], ["Ta", 1.722, 5.378, 7.567], ["As", 1.722, 3.824, 9.433], ["As", 0.0, 6.788, 9.08], ["Ta", 1.722, 8.865, 9.155], ["Ta", 0.0, 0.006, 9.052], ["As", 0.0, 9.808, 10.89], ["As", 1.722, 0.917, 10.885], ["Ta", 0.0, 2.869, 11.073], ["Ta", 1.722, 5.91, 10.931], ["As", 1.722, 3.944, 12.71], ["As", 0.0, 6.873, 12.656], ["Ta", 1.722, 8.835, 12.62], ["Ta", 0.0, 0.027, 12.637], ["As", 0.0, 9.795, 14.362], ["As", 1.722, 1.002, 14.375], ["Ta", 0.0, 2.962, 14.43], ["Ta", 1.722, 5.907, 14.406], ["As", 1.722, 3.936, 16.138], ["As", 0.0, 6.861, 16.125], ["Ta", 1.722, 8.821, 16.07], ["Ta", 0.0, 0.048, 16.094], ["As", 0.0, 9.804, 17.79], ["As", 1.722, 1.013, 17.844], ["Ta", 0.0, 2.976, 17.88], ["Ta", 1.722, 5.887, 17.863], ["As", 1.722, 3.949, 19.61], ["As", 0.0, 6.777, 19.615], ["Ta", 1.722, 8.729, 19.427], ["Ta", 0.0, 0.05, 19.569], ["As", 0.0, 9.684, 21.067], ["As", 1.722, 0.928, 21.42], ["Ta", 0.0, 3.005, 21.345], ["Ta", 1.722, 5.865, 21.448], ["As", 1.722, 3.923, 23.078], ["As", 0.0, 6.996, 23.144], ["Ta", 1.722, 8.963, 22.869], ["Ta", 0.0, -0.481, 22.933]]}, "notes_on_the_results": {"doubts": ["In r²SCAN and RPBE the conductance changes by over half within 0.1 eV of the chemical potential, so a small error in the levels would move it much."]}, "run_times": ["r²SCAN relaxation of a bulk crystal, in VASP, 2 runs (4 atoms): 40 to 210 s each on 16 vCPUs (AMD EPYC, Intel Xeon).", "r²SCAN bands of a bulk crystal, in VASP (4 atoms): 4,502 s on 32 vCPUs (Intel Xeon).", "PBEsol relaxation of a bulk crystal, in VASP, 2 runs (4 atoms): 20 to 116 s each on 16 vCPUs (AMD EPYC).", "PBEsol bands of a bulk crystal, in VASP (4 atoms): 2,964 s on 32 vCPUs (AMD EPYC).", "RPBE relaxation of a bulk crystal, in VASP, 2 runs (4 atoms): 23 to 119 s each on 16 vCPUs (AMD EPYC).", "RPBE bands of a bulk crystal, in VASP (4 atoms): 3,345 s on 32 vCPUs (AMD EPYC).", "PBEsol bands with spin–orbit coupling of a bulk crystal, in VASP (4 atoms): 20,873 s on 32 vCPUs (Intel Xeon).", "PBEsol relaxation of a film, in VASP, 2 runs (40 atoms): 2,027 to 5,006 s each on 32 vCPUs (AMD EPYC).", "r²SCAN relaxation of a film, in VASP (40 atoms): 5,418 s on 32 vCPUs (Intel Xeon).", "r²SCAN single point of a film, in VASP, 2 runs (40 atoms): 2,318 to 3,707 s each on 32 vCPUs (AMD EPYC).", "r²SCAN bands of a film, in VASP (40 atoms): 3,607 s on 32 vCPUs (AMD EPYC).", "r²SCAN single point of a bulk crystal, in VASP (4 atoms): 259 s on 16 vCPUs (Intel Xeon).", "PBEsol bands of a film, in VASP (40 atoms): 3,677 s on 32 vCPUs (AMD EPYC).", "PBEsol single point of a bulk crystal, in VASP (4 atoms): 90 s on 16 vCPUs (Intel Xeon).", "RPBE bands of a film, in VASP (40 atoms): 3,850 s on 32 vCPUs (AMD EPYC).", "RPBE single point of a bulk crystal, in VASP (4 atoms): 109 s on 16 vCPUs (AMD EPYC).", "PBEsol bands with spin–orbit coupling of a film, in VASP (40 atoms): 13,764 s on 32 vCPUs (AMD EPYC)."]}